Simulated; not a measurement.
{"formula": "Sc2Ti4O9", "space_group": "Cc", "property": "lattice thermal conductivity", "of": {"temperature_K": 600}, "method": {"name": "the phonons' Boltzmann equation with three-phonon, four-phonon and isotope scattering but none by spins, and wave-like tunnelling between branches, on forces from r²SCAN+U", "program": "The DFT code, phono3py 4.13 and FourPhonon 1.3, with our own scripts for the force constants", "known_error": "Our test against measurement left out runs that failed such a check."}, "notes": ["The crystal is taken as perfectly ordered, and any mixing of its elements on one kind of site, as in a solid solution, would usually lower the conductivity, and greatly if their masses differ widely.", "The forces are those of the antiferromagnetic state that was calculated, at 0 K. Heat that the spins carry is left out, and so is their scattering of phonons. That scattering would lower the lattice's part, above all where the spins are disordered. In our test at 300 K, MnF₂, MnO and MnTe, and NiO and Fe₂O₃ with a U, came out at 0.7 to 1.4 times their measured conductivities, but Cr₂O₃ at 3.4 times.", "An element's sites are numbered in the order in which the structure lists them.", "Wavevectors q are in the reciprocal axes of the conventional cell.", "The remaining notes are on the crystal's structure and ground state.", "r²SCAN+U can choose the wrong magnetic order, or give one to a crystal that really has none.", "A U can give moments to a compound with one d electron that really has none, as it does the metal SrVO₃, and VO₂, whose ions really pair.", "With a U, an order of the d orbitals can distort a crystal far more than it really does."], "caution": "Some of these results are doubtful; see the notes after them.", "structure": {"cell": {"a": 9.053, "b": 5.235, "c": 14.09, "beta": 90.23}, "sites": [["Sc", "4a", 0, 0.0077, 0], ["Sc", "4a", 0.004, 0.0194, 0.2896], ["Ti", "4a", 0.174, 0.4944, 0.4586], ["Ti", "4a", 0.1755, 0.4867, 0.6618], ["Ti", "4a", 0.3366, 0.0157, 0.1276], ["Ti", "4a", 0.3434, 0.0079, 0.3306], ["O", "4a", 0.0013, 0.304, 0.8917], ["O", "4a", 0.0155, 0.3446, 0.5668], ["O", "4a", 0.1548, 0.1617, 0.3977], ["O", "4a", 0.1707, 0.2142, 0.0583], ["O", "4a", 0.1935, 0.1302, 0.7285], ["O", "4a", 0.3191, 0.3338, 0.5618], ["O", "4a", 0.3305, 0.3233, 0.2274], ["O", "4a", 0.3513, 0.342, 0.8951], ["O", "4a", 0.49, 0.1353, 0.7264]], "relaxed_in": "r²SCAN+U (U = 1.4 eV on Ti)", "starting_structure": "a calculated one from the Alexandria database"}, "values": {"conductivity_W_per_m_K": null}, "ground_state": {"method": "r²SCAN+U", "program": "dft", "energy_above_hull_meV_per_atom": 24, "magnetic_order": "antiferromagnetic"}, "notes_on_the_results": {"notes": ["Those differ slightly, which adds to the error of any difference between the runs, and can by itself fail a check.", "The conductivity isn't settled, since the fitted force constants miss the cubic forces by 38.2%, where the limit is 25%. That is a failure of the fit, which in a magnet or a metal can come of the electrons changing their state as the atoms move.", "The solution itself came to 4.65 W/(m K), as a mean over directions. That and the figures below may be far off, and count as no values. The force constants were fitted to the forces in 70 randomly displaced supercells, with Born charges found by perturbation theory with PBEsol+U, on the crystal as relaxed in that, with a U of 4 eV on Ti.", "By direction, the solution came to 4.82 W/(m K) along a, 4.96 along b and 4.16 along c.", "The heat capacity is 3.47 MJ/(m³ K). In displacements as large as classical thermal motion's, the cubic forces are 25% of the harmonic ones. The strongest bonds set that figure, which says little of a loosely held atom. Over all the modes, most of which carry little heat, the phonons' widths are on average 3.6% of their frequencies. Four-phonon collisions make 6% of the scattering of those that carry the heat.", "Half of the heat is carried by phonons below 88 cm⁻¹, and nine tenths below 208, in a spectrum that reaches 699. Half is carried by free paths of over 17 nm, in modes that hold 0.59% of the heat capacity. Half is carried by phonons that are faster than 3.9 km/s, and half by those that live longer than 3.6 ps. These medians follow whichever modes still carry the heat, so more scattering can raise them.", "By frequency, in steps of 50 cm⁻¹ from zero, the shares of the heat are 16, 44, 22, 7, 5 and 2%, with 4% above 300. By branch, counted from the lowest at each wavevector, the first 6 carry 20, 19, 20, 6, 10 and 3%, and the other 84 together 22%.", "These are the 8 modes with the largest shares of the heat on this mesh of 210 wavevectors, each with its number of equivalent wavevectors, its frequency, speed and lifetime, and their joint share: branch 3 at q = (1/5, 0, 0), ×2, 62 cm⁻¹, 8.3 km/s, 11 ps, 4.0%; branch 3 at q = (0, 0, 1/3), ×2, 60 cm⁻¹, 7.2 km/s, 12 ps, 4.0%; branch 3 at q = (0, 1/7, 0), ×2, 77 cm⁻¹, 8.1 km/s, 7.4 ps, 3.6%; branch 5 at q = (0, 1/7, 1/3), ×4, 98 cm⁻¹, 7.7 km/s, 3.6 ps, 2.4%; branch 3 at q = (1/5, 1/7, 0), ×4, 98 cm⁻¹, 7.3 km/s, 3.9 ps, 2.3%; branch 2 at q = (1/5, 0, 0), ×2, 31 cm⁻¹, 4.2 km/s, 22 ps, 2.1%; branch 1 at q = (0, 1/7, 1/3), ×4, 47 cm⁻¹, 3.9 km/s, 11 ps, 1.9%; branch 5 at q = (1/5, 1/7, −1/3), ×4, 113 cm⁻¹, 7.5 km/s, 3.1 ps, 1.7%. The modes nearest Γ also stand for the longer waves that the mesh misses, so their shares, and those of the lowest frequencies, depend on the mesh.", "It would be 5% higher without four-phonon scattering, the same with one isotope of each element, and the same by relaxation times. Tunnelling between modes gives 26% of it, or 1.2 W/(m K), which is left out of the shares of the heat above. Our own correction for the longest sound waves, which phono3py's mesh samples poorly, gives 13% of the conductivity. In grains of 100 nm, whose walls scatter every phonon, it is 3.90 W/(m K), or 84% as much. That includes 1.2 W/(m K) of tunnelling, which was calculated again with the walls' scattering added to the modes' widths. Of the heat in those grains, tunnelling aside, half is carried below 98 cm⁻¹ and nine tenths below 233, and the lowest three branches carry 53%. With tunnelling, the conductivity within such a grain is 4.05 W/(m K) along a, 4.21 along b and 3.44 along c. Tunnelling isn't calculated again for the mean values without four-phonon scattering and with one isotope of each element, but is held at 1.2 W/(m K).", "By the fitted force constants, the lowest optical mode at Γ is 96 cm⁻¹, moving the atoms mostly along a, with 47% of its kinetic energy on Ti (21% on Ti2 and 15% on Ti3), 30% on O and 23% on Sc (18% on Sc2); and the lowest mode of the waves that double the cell, at q = (0, 0, 1/2), is 48 cm⁻¹, moving the atoms mostly along a, with 45% of its kinetic energy on Ti (12% on Ti4 and 11% on Ti3), 33% on O and 22% on Sc (11% on Sc2 and 11% on Sc1). A mode can be low because its atoms are heavy, so these shares needn't show which atom is held most loosely.", "A separate calculation of its harmonic spectrum, by frozen waves, found no imaginary mode at its own wavevectors.", "The remaining notes are on the crystal's structure and ground state.", "The crystal's relaxation began in space group P-3c1 with 30 atoms in the primitive cell, and didn't keep that symmetry."]}, "run_times": {"this_property": ["Drawing of randomly displaced supercells: 9 s on 4 vCPUs (AMD EPYC).", "r²SCAN+U single point, 69 runs (spin-polarised): from 3.0 min (180 atoms, 4 k-points) to 39 min (180 atoms, 12 k-points) on 16 vCPUs (AMD EPYC), summing to 13 h.", "r²SCAN+U single point, 4 runs (300 atoms, spin-polarised): from 19 min (4 k-points) to 41 min (2×2×2 k-mesh) on 32 vCPUs, summing to 1.9 h.", "r²SCAN+U single point, with its SCF unconverged (300 atoms, 2 k-points, spin-polarised): 34 min on 32 vCPUs (AMD EPYC).", "r²SCAN+U single point (300 atoms, 2 k-points, spin-polarised): 9.4 h on 32 vCPUs (Intel Xeon).", "PBEsol+U single point, 3 runs (60 atoms, spin-polarised): from 23 s (16 k-points) to 52 s (60 k-points) on 16 vCPUs (AMD EPYC), summing to 1.7 min.", "PBEsol+U search for the lowest filling of the orbitals (60 atoms, 6 k-points, spin-polarised, light settings): 2.8 min on 16 vCPUs (AMD EPYC).", "PBEsol+U relaxation (60 atoms, 16 k-points, spin-polarised, 7 steps): 51 s on 16 vCPUs (AMD EPYC).", "PBEsol+U single point with band energies, 4 runs (60 atoms, 60 k-points, spin-polarised): from 62 s (bands at 11 k-points) to 2.4 min (bands at 26 k-points) on 16 vCPUs, summing to 6.6 min.", "PBEsol+U DFPT permittivity and Born charges with their ground state (60 atoms, 24 k-points, 64-point k-mesh for the field's response in a reduced basis, spin-polarised): 18 min on 32 vCPUs (AMD EPYC).", "phono3py and FourPhonon, phonon Boltzmann transport with three-phonon scattering and randomly sampled four-phonon processes, after a fit of force constants to given forces (30 atoms, 210 three-phonon q-points): 19 min on 32 vCPUs (AMD EPYC).", "Together these used 619 vCPU-hours."]}}